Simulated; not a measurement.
{"subject": "Diffusion of one Hf adatom on Nb(100)", "series": ["Adatoms on Nb(100), in which the adatom changes", "Hf adatoms on metals' bcc (100) faces, in which the substrate's metal changes"], "substrate": "The cell has Nb₉₆ and one adatom, in 13.17 × 13.17 Å at 90°, and is 23.7 Å high. It was cut from the bcc crystal (a = 3.294 Å in r²SCAN+rVV10), and its lowest 32 atoms are held. The clean slab was relaxed in each semilocal method, also from one random shake, which found nothing lower by over 0.02 eV. No other reconstruction was tried, whatever the real face does.", "method": {"r²SCAN+rVV10": "Plane-wave PAW in the DFT code, with a cutoff of 450 eV (the middle of a smooth one), 3 × 3 k-points centred on Γ, Gaussian smearing of 0.15 eV extrapolated to zero, and a dipole correction. Spin is collinear, with a free moment. Each site and saddle is converged to 0.03 eV/Å on DFT's own forces, and each saddle's DFT curvature along its path is negative or nearly zero, unless a doubt says otherwise. Forces had an SCF tolerance of 1e-6 eV an atom, which is looser than the default. Each energy had the default, and the program's search for lower electronic states.", "PBEsol": "Converged in the same way at its own lattice constant (-0.7%), with a cutoff of 420 eV. Its points began at r²SCAN+rVV10's, and it had no search of its own for other sites or paths.", "RPBE": "Converged in the same way at its own lattice constant (+1.1%), with a cutoff of 420 eV. r²SCAN+rVV10's points didn't give its barriers, so it had a search of its own, from those paths.", "search": "The learned potential PET-MAD-S v1.6.0 and then PET-OMAD-S v1.0.0, corrected to this case's 24 r²SCAN+rVV10 points, proposed the structures. From 5 unlike places it found 2 sites and traced 2 paths between sites, and 3 exchanges with one surface atom, of which DFT followed the lowest if it came within about 0.6 eV of the hops. Every energy here is DFT's, but which sites a saddle joins, and the stability of each point in other directions, rest on that corrected potential. An exchange that DFT didn't follow can still end far below the adatom's lowest site.", "left_out": "The energies have no zero-point or thermal part, and no spin–orbit coupling. The cell is neutral, and the surface has no defects but those named."}, "known_errors": ["Against 87 measured barriers on flat faces, mostly of metals, r²SCAN+rVV10's median error is 26% (0.08 eV), more often too high than too low, which misses our mark of 20%. Between cases that share an adatom or a substrate and differ by over 0.1 eV, it has the right order in 169 of 186 pairs, with a mean error of 47% of the mean difference. The measurements have errors too, and those of different laboratories sometimes differ severalfold. On the 67 that all three have, the median errors are 25% in r²SCAN+rVV10, 26% in PBEsol and 19% in RPBE.", "Against 26 measured adsorption energies of metal atoms, nearly all on metals, r²SCAN+rVV10's median error is 26% (0.53 eV; always guessing the measured median gives 15%), and it binds too strongly in 21. That misses our mark of 10%.", "A harder search from other starts, begun on another potential, was made for 24 random cases of this sort. It changed none of 31 barriers by over 0.03 eV, and 2 more had a value in only one of the searches. Rearranged structures are only met by chance, and it met one over 0.1 eV below the usual search's lowest in 1 of those cases. In one its lowest site was 1.6 eV (20%) higher.", "In 15 random cases on flat metals, two more layers with a finer k-mesh and more vacuum changed barriers by a mean of 0.01 eV (2% of their mean size) and at most 0.03 eV, and adsorption energies by a mean of 0.04 eV (1% or less of their mean size) and at most 0.14 eV. In 1 case the larger cell gave no barrier. In one more the two cells' lowest sites were unlike structures, 2.8 eV apart.", "In 11 random cases on flat metals, a wider cell changed barriers by a mean of 0.01 eV (3% of their mean size) and at most 0.07 eV, and adsorption energies by a mean of 0.04 eV (1% of their mean size) and at most 0.11 eV. In one more the two cells' lowest sites were unlike structures, 1.1 eV apart."], "meanings": "An adsorption energy is from the clean slab and the free atom, and is negative where the atom binds. A barrier for hopping is the highest saddle on the lowest route that was found from the adatom's lowest site to a copy of it, less that site's energy. A structure counts as rearranged, and not as a site, if an atom of the slab has left its place, or if the adatom lies over 2 Å below where it would touch the slab from above (by covalent radii).", "doubts": ["Some of these results are doubtful; see the notes after them."], "energies_eV": {"barrier for hopping, in the easiest direction": {"r²SCAN+rVV10": 0.387, "PBEsol": 0.483, "RPBE": 0.45}, "adsorption energy": {"r²SCAN+rVV10": -5.98, "PBEsol": -6.643, "RPBE": -5.344}}, "agreement_between_methods": ["The barrier for hopping spans 0.096 eV among these 3 methods, or 22% of their mean size.", "The adsorption energy spans 1.299 eV among these 3 methods, or 22% of their mean size.", "They agree on the sign of each energy that more than one of them gives."], "rates_per_second": {"about": "At 25, 100, 250 and 400 °C, for crossing one copy of that saddle from the site that its barrier counts from, by transition-state theory with no tunnelling or recrossing. The prefactors haven't been checked against measurements, and an error of 0.1 eV in a barrier changes a rate 49-fold at 25 °C and 5.6-fold at 400 °C.", "hopping, in the easiest direction": {"prefactor": "6.2e12, 7.8e12, 1.1e13, 1.4e13 (assumed to be kT/h, so these rates may be tenfold off or more)", "r²SCAN+rVV10": "1.8e6, 4.6e7, 2.0e9, 1.8e10", "PBEsol": "4.3e4, 2.3e6, 2.4e8, 3.4e9", "RPBE": "1.5e5, 6.5e6, 5.0e8, 6.0e9", "fastest_over_slowest": "42, 20, 8.4, 5.2"}}, "routes_in_r²SCAN+rVV10": {"barrier for hopping, in the easiest direction": "Routes of this height span the whole plane. On the corrected potential one of them has 2 moves, of 1.7 and 1.7 Å, and advances by (-3.3, 0.0) Å."}, "sites_and_saddles_in_r²SCAN+rVV10": {"lowest site": {"place": "a fourfold hollow", "nearest_neighbours_A": "4 Nb at 2.75, 1 Nb at 3.18", "height_over_the_clean_slab's_outermost_atom_A": 1.7, "most_displaced_atom_of_the_slab": "Nb, by 0.15 Å", "adatom's_Bader_charge_e": 0.11, "adatom's_Hirshfeld_moment_muB": 0.42, "cell's_moment_muB": 1.39, "change_in_the_work_function_eV": -0.06, "atoms_around_the_adatom_A": "Hf 0.00 0.00 0.00; Nb -1.59 1.59 -1.57; Nb 1.59 1.59 -1.57; Nb 1.59 -1.60 -1.57; Nb -1.60 -1.60 -1.57; Nb 0.00 0.00 -3.18"}, "saddle of the hop": {"energy_over_the_lowest_site_eV": 0.387, "place": "0.6 Å from a fourfold hollow", "nearest_neighbours_A": "2 Nb at 2.67, 2 Nb at 2.88, 1 Nb at 3.00", "height_over_the_clean_slab's_outermost_atom_A": 1.48, "most_displaced_atom_of_the_slab": "Nb, by 0.48 Å", "adatom's_Bader_charge_e": 0.18, "adatom's_Hirshfeld_moment_muB": 0.0, "change_in_the_work_function_eV": 0.01, "adatom's_rough_share_of_the_motion_along_the_path": 0.44, "atoms_around_the_adatom_A": "Hf 0.00 0.00 0.00; Nb 2.10 -0.95 -1.34; Nb -2.10 -0.95 -1.34; Nb 1.54 2.04 -1.33; Nb -1.54 2.04 -1.33; Nb 0.00 0.54 -2.95; Nb 0.00 -2.61 -2.79"}, "other site 1": {"energy_over_the_lowest_site_eV": 0.238, "place": "a bridge", "nearest_neighbours_A": "2 Nb at 2.49", "height_over_the_clean_slab's_outermost_atom_A": 1.31, "most_displaced_atom_of_the_slab": "Nb, by 0.64 Å", "adatom's_Bader_charge_e": 0.23, "adatom's_Hirshfeld_moment_muB": 0.0, "change_in_the_work_function_eV": 0.09, "atoms_around_the_adatom_A": "Hf 0.00 0.00 0.00; Nb 2.24 0.00 -1.08; Nb -2.24 0.00 -1.08; Nb 0.00 1.54 -2.66; Nb 0.00 -1.55 -2.66; Nb -1.62 3.07 -1.25; Nb 1.62 3.08 -1.25; Nb -1.63 -3.08 -1.25; Nb 1.62 -3.09 -1.25"}}, "in_the_other_searches": {"RPBE": {"lowest site": {"place": "a fourfold hollow", "nearest_neighbours_A": "4 Nb at 2.78, 1 Nb at 3.21", "size_of_the_adatom's_moment_muB": 0.0}, "saddle of the easiest hop": {"place": "0.7 Å from a fourfold hollow", "nearest_neighbours_A": "2 Nb at 2.69, 2 Nb at 2.94, 1 Nb at 3.01", "size_of_the_adatom's_moment_muB": 0.0}}}, "clean_surface": {"work_function_eV": {"r²SCAN+rVV10": 3.64, "PBEsol": 3.66, "RPBE": 3.39}, "top_layer's_d_band_centre_from_the_Fermi_level_eV": {"r²SCAN+rVV10": {"Nb": 0.66}}}, "free_atom": {"moment_muB": {"r²SCAN+rVV10": 2.0, "PBEsol": 2.0, "RPBE": 2.0}}, "notes_on_the_results": {"doubts": ["For the lowest site, the program warned in r²SCAN+rVV10 that it couldn't confirm the electronic state as the lowest."]}, "run_times": ["r²SCAN+rVV10 relaxation of a bulk metal in the DFT code (1 atoms): 10 s on 8 vCPUs (AMD EPYC).", "r²SCAN+rVV10 relaxation of a clean slab (96 atoms): 1,505 s on 16 vCPUs (AMD EPYC).", "search for sites and paths on the learned potential PET-MAD-S v1.6.0 (97 atoms): 200 s on 8 vCPUs (Intel Xeon).", "r²SCAN+rVV10 single points that steer the search in the DFT code, 4 runs (97 atoms): 22 to 59 s each on one H100.", "search for sites and paths on the learned potential PET-OMAD-S v1.0.0, corrected to the DFT points so far, 6 runs (97 atoms): 146 to 378 s each on 8 vCPUs (AMD EPYC, Intel Xeon).", "r²SCAN+rVV10 points that settle a minimum, and its search for lower states, in the DFT code, 2 runs (97 atoms): 137 to 212 s each on one H100.", "r²SCAN+rVV10 points that settle a saddle, and its search for lower states, in the DFT code (97 atoms): 212 s on one H100.", "r²SCAN+rVV10 single point of a clean slab, with the search for lower states, in the DFT code (96 atoms): 2,869 s on 16 vCPUs (Intel Xeon).", "r²SCAN+rVV10 states of a free atom in the DFT code (1 atoms): 61 s on 8 vCPUs (AMD EPYC).", "PBEsol relaxation of a bulk metal in the DFT code (1 atoms): 8 s on 8 vCPUs (AMD EPYC).", "PBEsol relaxation of a clean slab, 2 runs (96 atoms): 76 to 498 s each on 16 vCPUs (Intel Xeon).", "PBEsol single point of a clean slab, with the search for lower states, in the DFT code (96 atoms): 527 s on 16 vCPUs (Intel Xeon).", "PBEsol states of a free atom in the DFT code (1 atoms): 22 s on 8 vCPUs (AMD EPYC).", "PBEsol points that settle a minimum, and its search for lower states, in the DFT code, 2 runs (97 atoms): 38 to 41 s each on one H100.", "PBEsol points that settle a saddle, and its search for lower states, in the DFT code (97 atoms): 60 s on one H100.", "RPBE relaxation of a bulk metal in the DFT code (1 atoms): 8 s on 8 vCPUs (AMD EPYC).", "RPBE relaxation of a clean slab, 2 runs (96 atoms): 34 to 669 s each on 16 vCPUs (AMD EPYC).", "RPBE single point of a clean slab, with the search for lower states, in the DFT code (96 atoms): 440 s on 16 vCPUs (AMD EPYC).", "RPBE states of a free atom in the DFT code (1 atoms): 27 s on 8 vCPUs (AMD EPYC).", "RPBE points that settle a minimum, and its search for lower states, in the DFT code, 2 runs (97 atoms): 44 to 54 s each on one H100.", "RPBE points that settle a saddle, and its search for lower states, in the DFT code, 3 runs (97 atoms): 47 to 69 s each on one H100.", "RPBE single points that steer the search in the DFT code, 2 runs (97 atoms): 16 to 22 s each on one H100."]}